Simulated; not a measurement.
{"series": "Responses to fields and strains: Fluorite oxides with 3 Mn on cation sites and 3 anion vacancies, in a cell of 32 formula units, stress-free", "what_changes": "the host", "about": "These values are gathered from the members' own records, and the series may have further members that aren't given here. A pair of members is compared in the methods that have both. The methods disagree on it if two put it in opposite orders, each by more than any stated margin, and it's otherwise too close to tell if one is within that margin. Signs are counted likewise. A percentage is null where the mean size is within the margin. Agreement between methods doesn't show that they're right.", "quantities": [{"quantity": "the polar phase's mean static permittivity", "methods_and_checks": ["DFT, for one domain at 0 K, from structures that the learned potential PET-MAD proposed. Each functional has its own relaxations. Against measurements, the static permittivity of stress-free cells in r²SCAN+rVV10 had errors of −31 to +145% (8 values) in HfO2 and its alloys and −11 to +27% (6 values) in ZrO2 and its alloys."], "members": [{"member": "Hf0.5Zr0.5O2", "note": "Its own record lists a doubt. In LDA the polar phase's gap is under 0.6 eV, where a functional's error in the gap can weigh heavily on the responses.", "r²SCAN+rVV10": 24.5, "r²SCAN": 24.9, "PBEsol": 25.8, "LDA": 25.4, "HSE06": 24.5}, {"member": "HfO2", "note": "In every method the polar cell lies 32 to 35% of the way from the pure phase to the tetragonal phase, so its piezoelectric constants can be far from an undistorted one's. The polar phase's ions don't respond linearly to fields of ±1 MV/cm in r²SCAN+rVV10, so its linear values may hold only for much smaller ones.", "r²SCAN+rVV10": 28.8, "r²SCAN": 28.7, "PBEsol": 30.0, "HSE06": 29.0}, {"member": "ZrO2", "note": "Its own record lists a doubt. Of two searches for the stress-free polar phase, before any neutral vacancy was added, the less distorted cell was kept, which lay 20% of the way to another phase or variant. The other, at 28%, was 5 meV per formula unit lower in r²SCAN+rVV10.", "r²SCAN+rVV10": 27.0, "r²SCAN": 27.2, "PBEsol": 28.0, "LDA": 28.6, "HSE06": 25.9}], "agreement": {"margin": 0.3, "all methods": {"on_each_member's_sign": {"agree": 3, "disagree": 0}, "on_each_pair's_order": {"agree": 3, "disagree": 0}}, "r²SCAN against r²SCAN+rVV10": {"on_each_member's_sign": {"agree": 3, "disagree": 0}, "on_each_pair's_order": {"agree": 3, "disagree": 0}, "mean_difference": 0.167, "mean_absolute_difference_as_percent_of_the_mean_size": 0.9, "mean_absolute_difference_in_changes_between_members_as_percent_of_their_mean_size": 11.6}, "PBEsol against r²SCAN+rVV10": {"on_each_member's_sign": {"agree": 3, "disagree": 0}, "on_each_pair's_order": {"agree": 3, "disagree": 0}, "mean_difference": 1.17, "mean_absolute_difference_as_percent_of_the_mean_size": 4.4, "mean_absolute_difference_in_changes_between_members_as_percent_of_their_mean_size": 7.0}, "HSE06 against r²SCAN+rVV10": {"on_each_member's_sign": {"agree": 3, "disagree": 0}, "on_each_pair's_order": {"agree": 3, "disagree": 0}, "mean_difference": -0.3, "mean_absolute_difference_as_percent_of_the_mean_size": 1.6, "mean_absolute_difference_in_changes_between_members_as_percent_of_their_mean_size": 30.2}, "LDA against r²SCAN+rVV10": {"on_each_member's_sign": {"agree": 2, "disagree": 0}, "on_each_pair's_order": {"agree": 1, "disagree": 0}, "mean_difference": 1.25, "mean_absolute_difference_as_percent_of_the_mean_size": 4.9, "mean_absolute_difference_in_changes_between_members_as_percent_of_their_mean_size": 28.0}}}, {"quantity": "the polar phase's e33, in C/m²", "methods_and_checks": ["DFT, for one domain at 0 K, from structures that the learned potential PET-MAD proposed. Each functional has its own relaxations. Signs are for an axis along the polarisation, as counted from the fluorite structure. This quantity wasn't checked against measurements in HfO2 or ZrO2."], "members": [{"member": "Hf0.5Zr0.5O2", "note": "Its own record lists a doubt. In LDA the polar phase's gap is under 0.6 eV, where a functional's error in the gap can weigh heavily on the responses.", "r²SCAN": -0.94, "PBEsol": -1.05, "LDA": -1.26, "HSE06": -0.79}, {"member": "HfO2", "note": "In every method the polar cell lies 32 to 35% of the way from the pure phase to the tetragonal phase, so its piezoelectric constants can be far from an undistorted one's. The polar phase's ions don't respond linearly to fields of ±1 MV/cm in r²SCAN+rVV10, so its linear values may hold only for much smaller ones.", "r²SCAN": 0.69, "PBEsol": 0.51, "HSE06": 0.71}, {"member": "ZrO2", "note": "Its own record lists a doubt. Of two searches for the stress-free polar phase, before any neutral vacancy was added, the less distorted cell was kept, which lay 20% of the way to another phase or variant. The other, at 28%, was 5 meV per formula unit lower in r²SCAN+rVV10.", "r²SCAN": -0.57, "PBEsol": -0.7, "LDA": -0.61, "HSE06": -0.52}]}, {"quantity": "the polar phase's d33 with its plane clamped, in pm/V", "methods_and_checks": ["DFT, for one domain at 0 K, from structures that the learned potential PET-MAD proposed. Each functional has its own relaxations. Signs are for an axis along the polarisation, as counted from the fluorite structure. This quantity wasn't checked against measurements in HfO2 or ZrO2."], "members": [{"member": "Hf0.5Zr0.5O2", "note": "Its own record lists a doubt. In LDA the polar phase's gap is under 0.6 eV, where a functional's error in the gap can weigh heavily on the responses.", "r²SCAN": -2.54, "PBEsol": -2.95, "LDA": -3.25, "HSE06": -2.02}, {"member": "HfO2", "note": "In every method the polar cell lies 32 to 35% of the way from the pure phase to the tetragonal phase, so its piezoelectric constants can be far from an undistorted one's. The polar phase's softest strain has a modulus of 46 GPa in r²SCAN+rVV10, 32 GPa in r²SCAN, 27 GPa in PBEsol and 24 GPa in HSE06, so the constants d that involve it are uncertain. The polar phase's ions don't respond linearly to fields of ±1 MV/cm in r²SCAN+rVV10, so its linear values may hold only for much smaller ones.", "r²SCAN": 2.05, "PBEsol": 1.44}, {"member": "ZrO2", "note": "Its own record lists a doubt. Of two searches for the stress-free polar phase, before any neutral vacancy was added, the less distorted cell was kept, which lay 20% of the way to another phase or variant. The other, at 28%, was 5 meV per formula unit lower in r²SCAN+rVV10.", "r²SCAN": -1.47, "PBEsol": -1.88, "LDA": -1.29, "HSE06": -1.28}]}, {"quantity": "the tetragonal phase's mean static permittivity", "methods_and_checks": ["DFT, for one domain at 0 K, from structures that the learned potential PET-MAD proposed. Each functional has its own relaxations. Against measurements, the static permittivity of stress-free cells in r²SCAN+rVV10 had errors of −31 to +145% (8 values) in HfO2 and its alloys and −11 to +27% (6 values) in ZrO2 and its alloys."], "members": [{"member": "Hf0.5Zr0.5O2", "note": "In every method the tetragonal cell has distorted with the cell's own period, and only 39 to 44% of the Hf and Zr that could have eight bonds keep them. That can halve its permittivity. The tetragonal phase's ions don't respond linearly to fields of ±1 MV/cm in r²SCAN+rVV10, so its linear values may hold only for much smaller ones.", "r²SCAN+rVV10": 31.2, "r²SCAN": 35.5, "PBEsol": 36.0, "LDA": 29.2, "HSE06": 32.0}, {"member": "HfO2", "note": "In every method the tetragonal cell has distorted with the cell's own period, and only 39% of the Hf and Zr that could have eight bonds keep them. That can halve its permittivity.", "r²SCAN+rVV10": 24.5, "r²SCAN": 25.6, "PBEsol": 26.8, "LDA": 25.3, "HSE06": 24.0}, {"member": "ZrO2", "note": "Its own record lists a doubt. In the tetragonal phase the DFT code warned of lower_energy_magnetic_state.", "r²SCAN+rVV10": 40.7, "r²SCAN": 42.5, "PBEsol": 44.3, "LDA": 40.5, "HSE06": 39.7}], "agreement": {"margin": 0.4, "all methods": {"on_each_member's_sign": {"agree": 3, "disagree": 0}, "on_each_pair's_order": {"agree": 3, "disagree": 0}}, "r²SCAN against r²SCAN+rVV10": {"on_each_member's_sign": {"agree": 3, "disagree": 0}, "on_each_pair's_order": {"agree": 3, "disagree": 0}, "mean_difference": 2.4, "mean_absolute_difference_as_percent_of_the_mean_size": 7.5, "mean_absolute_difference_in_changes_between_members_as_percent_of_their_mean_size": 19.8}, "PBEsol against r²SCAN+rVV10": {"on_each_member's_sign": {"agree": 3, "disagree": 0}, "on_each_pair's_order": {"agree": 3, "disagree": 0}, "mean_difference": 3.57, "mean_absolute_difference_as_percent_of_the_mean_size": 11.1, "mean_absolute_difference_in_changes_between_members_as_percent_of_their_mean_size": 15.4}, "LDA against r²SCAN+rVV10": {"on_each_member's_sign": {"agree": 3, "disagree": 0}, "on_each_pair's_order": {"agree": 3, "disagree": 0}, "mean_difference": -0.467, "mean_absolute_difference_as_percent_of_the_mean_size": 3.1, "mean_absolute_difference_in_changes_between_members_as_percent_of_their_mean_size": 17.3}, "HSE06 against r²SCAN+rVV10": {"on_each_member's_sign": {"agree": 3, "disagree": 0}, "on_each_pair's_order": {"agree": 3, "disagree": 0}, "mean_difference": -0.233, "mean_absolute_difference_as_percent_of_the_mean_size": 2.4, "mean_absolute_difference_in_changes_between_members_as_percent_of_their_mean_size": 11.1}}}, {"quantity": "the monoclinic phase's mean static permittivity", "methods_and_checks": ["DFT, for one domain at 0 K, from structures that the learned potential PET-MAD proposed. Each functional has its own relaxations. Against measurements, the static permittivity of stress-free cells in r²SCAN+rVV10 had errors of −31 to +145% (8 values) in HfO2 and its alloys and −11 to +27% (6 values) in ZrO2 and its alloys."], "members": [{"member": "Hf0.5Zr0.5O2", "r²SCAN+rVV10": 17.9, "r²SCAN": 18.3, "PBEsol": 19.0, "LDA": 18.1, "HSE06": 17.6}, {"member": "HfO2", "r²SCAN+rVV10": 16.6, "r²SCAN": 17.0, "PBEsol": 17.8, "LDA": 17.0, "HSE06": 16.4}, {"member": "ZrO2", "note": "Its own record lists a doubt. In LDA the monoclinic phase's gap is under 0.6 eV, where a functional's error in the gap can weigh heavily on the responses.", "r²SCAN+rVV10": 18.9, "r²SCAN": 19.3, "PBEsol": 20.0, "LDA": 18.9, "HSE06": 18.5}], "agreement": {"margin": 0.2, "all methods": {"on_each_member's_sign": {"agree": 3, "disagree": 0}, "on_each_pair's_order": {"agree": 3, "disagree": 0}}, "r²SCAN against r²SCAN+rVV10": {"on_each_member's_sign": {"agree": 3, "disagree": 0}, "on_each_pair's_order": {"agree": 3, "disagree": 0}, "mean_difference": 0.4, "mean_absolute_difference_as_percent_of_the_mean_size": 2.2, "mean_absolute_difference_in_changes_between_members_as_percent_of_their_mean_size": 0.0}, "PBEsol against r²SCAN+rVV10": {"on_each_member's_sign": {"agree": 3, "disagree": 0}, "on_each_pair's_order": {"agree": 3, "disagree": 0}, "mean_difference": 1.13, "mean_absolute_difference_as_percent_of_the_mean_size": 6.4, "mean_absolute_difference_in_changes_between_members_as_percent_of_their_mean_size": 4.3}, "LDA against r²SCAN+rVV10": {"on_each_member's_sign": {"agree": 3, "disagree": 0}, "on_each_pair's_order": {"agree": 3, "disagree": 0}, "mean_difference": 0.2, "mean_absolute_difference_as_percent_of_the_mean_size": 1.1, "mean_absolute_difference_in_changes_between_members_as_percent_of_their_mean_size": 17.4}, "HSE06 against r²SCAN+rVV10": {"on_each_member's_sign": {"agree": 3, "disagree": 0}, "on_each_pair's_order": {"agree": 3, "disagree": 0}, "mean_difference": -0.3, "mean_absolute_difference_as_percent_of_the_mean_size": 1.7, "mean_absolute_difference_in_changes_between_members_as_percent_of_their_mean_size": 8.7}}}]}